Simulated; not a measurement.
{"formula": "CsSbPo2", "space_group": "P2_1/c", "property": "point defect", "of": {"defect": "interstitial Po"}, "method": {"name": "r²SCAN+rVV10 supercell at one k-point, searched from several starting structures in PBEsol, corrected for its size, and set against HSE06's band edges", "program": "VASP 6.6.1, with our DFT code for the band edges and the permittivity, and pydefect 0.10.1 for the correction", "known_error": "This sort of defect wasn't checked systematically, but donors' levels deeper than 0.1 eV were 0.4 eV from measured ones on average, and anion vacancies' 0.6 eV; formation energies were 0.5 eV off for Schottky and Frenkel pairs, nearly all in halides, and a like calculation of neutral oxygen vacancies was 0.8 eV off."}, "notes": ["Charges from +2 to −2 were calculated, in a supercell of 48 atoms whose images lie 11.1 Å apart. There, at one mean-value k-point, away from Γ, VASP relaxed 15 defect structures with PBEsol, and then, with r²SCAN+rVV10, the best at each charge that the defect held. A relaxation stops, often at its first step in the second functional, once it is predicted to gain under 4 meV more in the first or 8 meV in the second, and that gain is counted. One that runs out of steps may have up to 50 meV left. The size correction (after Kumagai and Oba) uses a static permittivity of 10 to 34 by axis.", "Each charge's spin was chosen at a k-point that splits degenerate levels, and in PBEsol unless another came close there, so a higher one may be the true one. Only its likeliest places were calculated, so a lower one may have been missed. Only the nearest neighbours are listed, so longer bonds may be left out.", "The remaining notes are on the crystal's structure and ground state.", "Rough estimates, from structures that learned potentials relaxed, put some other structures of this formula higher, and DFT didn't calculate them.", "Nearly all the compounds of Po from which the hull is built are copies of like elements' compounds, so a missing competing phase is likelier than usual.", "The ground state's band edges weren't searched for again with spin–orbit coupling, so its gap with that may be too wide. The ground state's two gaps alone don't show whether spin–orbit coupling has inverted the bands.", "Without spin–orbit coupling, the gap in r²SCAN+rVV10 of a compound of Pb, Bi or Po can be far wider than the real one, as it is in PbTe and Bi₂Te₃.", "With spin–orbit coupling a gap in r²SCAN+rVV10 is usually too narrow, unless the bands are inverted, so it needn't be nearer the real one than the gap without."], "caution": "Some of these results are doubtful; see the notes after them.", "structure": {"cell": {"a": 7.769, "b": 11.117, "c": 8.245, "beta": 103.47}, "sites": [["Cs", "4e", 0.1905, 0.0479, 0.2784], ["Sb", "4e", 0.4099, 0.6716, 0.3715], ["Po", "4e", 0.1449, 0.7564, 0.5354], ["Po", "4e", 0.3229, 0.0782, 0.7883]], "relaxed_in": "r²SCAN+rVV10", "starting_structure": "a guess, made by putting other elements into another crystal's structure, with its cell estimated from like compounds, by learned potentials and a fit to DFT's volumes"}, "values": {"stable_charges": null, "transition_levels": null, "formation_energy_with_fermi_level_at_valence_band_top_eV": null, "formation_energy_with_fermi_level_in_mid_gap_eV": null}, "ground_state": {"method": "r²SCAN+rVV10", "program": "our DFT code", "energy_above_hull_meV_per_atom": 20, "magnetic_order": "none"}, "notes_on_the_results": {"notes": ["The band edges are HSE06's, by our DFT code, 0.7 eV apart. Aligned by the mean electrostatic potential, HSE06's valence-band top lies 0.17 eV below r²SCAN+rVV10's, and its conduction-band bottom 0.10 eV above r²SCAN+rVV10's, whose gap is 0.48 eV with the supercell's settings. These values leave out spin–orbit coupling, which narrows the ground state's gap by 0.19 eV. Unless it is said below, a deep level stays put while those edges move, so its depth changes by that edge's shift.", "The defect's levels aren't settled, since at a charge of −2 the whole cell rearranged. Started from the same rearrangement, the perfect supercell gains nothing that matters in PBEsol, so the rearrangement is the defect's own, and reaches too far for this cell.", "The study goes on without counting those runs of the defect, so none of the numbers below is settled. That leaves no calculated state at a charge of −2, though one there may be stable. It may lie far lower, so any formation energy below may be far too high, and any charge beyond those that were calculated is a guess. As the Fermi level rises through the gap, the defect's charge goes from +2 to 0. (+2/0) lies 0.23 eV above the valence-band top and 0.52 eV below the conduction-band bottom. It takes more than one electron at once (negative U), and there the charge +1 lies 0.11 eV higher.", "At a charge of 0, it has 1 Sb at 2.92 Å, 1 Po at 2.99 Å and 2 Cs at 3.64 Å, and 2 Po atoms have moved 1.0 to 1.1 Å off their sites. At a charge of +2, it has 3 Po at 3.09 to 3.15 Å, 1 Sb at 3.25 Å and 2 Cs at 3.66 to 3.73 Å, and 2 Cs atoms have moved 0.6 to 0.8 Å away from it.", "Formation energy, not settled: 0.54 eV with the Fermi level in mid-gap (0.08 eV at the valence-band top and 0.54 eV at the conduction-band bottom), under the conditions of growth that favour the defect most, with a chemical potential, counted from the element at 0 K, of −0.06 eV for Po, in equilibrium with solid Cs₂Po₃ (structure by analogy) and solid Cs₂Po₅ (structure by analogy). These energies put the crystal 20 meV per atom above its competing phases of other formulas, which is within the functional's error, so it is taken as level with them, which narrows the chemical potentials' range or fixes them.", "At a charge of +2 the defect can capture an electron from the conduction-band bottom, which frees 0.40 eV. Its luminescence isn't settled, since its levels aren't, so these numbers are only for information. The atoms then move, by 24.1 amu^½ Å in mass-weighted distance, and give 0.47 eV to phonons, which is more than that, so it gives off no light. Of that relaxation, 0.04 eV is the correction for the cell's size, mostly for the ions' polarisation beyond it. The motion and its forces are only those within the cell. By the forces that set off that motion, the phonons' mean energy is 4 meV, and so the Huang–Rhys factor is 117. The two states' parabolas cross 0.00 eV up, which is the classical barrier to capture without light. Any error in HSE06's gap passes into these energies. This capture is at the level (+2/+1), 0.34 eV above the valence-band top and 0.40 eV below the conduction-band bottom. That isn't among the levels above, since the state at a charge of +1 misses being stable by 0.11 eV where it comes nearest. In that state, with one unpaired electron and 59% of the atoms' spin on four Po, it has 1 Sb at 2.93 Å, 3 Po at 3.01 to 3.49 Å and 2 Cs at 3.73 Å, and 2 Po atoms have moved 0.7 to 0.8 Å off their sites.", "At a charge of +2, +1, 0 and −2 at least one starting structure didn't settle, or rearranged the whole cell, and is left out. That near the valence-band top, and at so high a charge, (+2/0) may not lie in the gap at all, given the error of the correction for the cell's size.", "These further numbers aren't settled. A state at a charge of −2 isn't counted, since the whole cell rearranged. If it is counted, then by r²SCAN+rVV10's own states, at +2, +1, 0 and −2, the uncounted state at a charge of −2 misses being stable by 0.64 eV. A carrier in a wide orbital is counted from its band edge there, and moves with it from r²SCAN to HSE06. The energy of so spread an electron depends on the cell. At its one k-point, the perfect crystal's lowest empty level lies 0.54 eV above the conduction-band bottom."]}, "run_times": {"this_property": ["Our DFT code, r²SCAN single point (16 atoms, 12 k-points): 47 s on 4 vCPUs (Intel Xeon).", "Our DFT code, r²SCAN single point (16 atoms, 60 k-points): 35 s on 16 vCPUs (Intel Xeon).", "Our DFT code, r²SCAN single point with band energies, 3 runs (16 atoms, 45 k-points): from 19 s (bands at 4 k-points) to 62 s (bands at 100 k-points) on 16 vCPUs (Intel Xeon), summing to 2.1 min.", "Our DFT code, HSE06 single point with band energies (16 atoms, 20 k-points, bands at 5 k-points): 4.0 min on 32 vCPUs (AMD EPYC).", "Our DFT code, r²SCAN DFPT Γ-point phonons, permittivity and Born charges with their ground state (16 atoms, 60 k-points): 2.4 h on 16 vCPUs (Intel Xeon).", "pydefect, finite-size charge corrections, 15 runs: 2 to 3 s each on 4 vCPUs (AMD EPYC), summing to 40 s.", "Its runs, timed or not, include those on the perfect crystal, and any on an element, but not those behind its hull of competing phases."]}}